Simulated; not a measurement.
{"formula": "EuB2H6", "space_group": "C2/m", "property": "Mössbauer parameters", "of": {"nucleus": "151Eu"}, "method": {"name": "r²SCAN", "program": "dft", "known_error": "In our tests its isomer shifts missed 26 measured ones by 1.3 mm/s on average, of a range of 14."}, "notes": ["The parameters are for atoms at rest. Velocities are for the γ ray of 21.54 keV. The coupling is eQVzz, for the ground level's tabulated quadrupole moment Q of +903 mb (Stone, IAEA, INDC(NDS)-0833, 2021).", "The isomer shift is against EuF₃, from the density at the nucleus by a straight line that is fitted to the measured shifts of 26 sites. It spreads the shifts of Eu(II) about half as widely again as they are measured. For Eu(III) it has held only in oxides and a fluoride. Beside Cl and Br, r²SCAN left that ion partly divalent, and its shift 4 mm/s too low. We haven't compared this nucleus's calculated couplings with measured ones.", "Spin–orbit coupling is left out, which can move the gradients at and beside Eu. In our tests it moved some heavy elements' by next to nothing, and Bi's in Bi₂Se₃ by over half.", "The gradients are those of the magnetic state, whose order, uneven filling of the orbitals or slight distortion can give a site a gradient or an asymmetry that the structure's symmetry forbids.", "The line was fitted to shifts from −13.6 to +0.8 mm/s, so one outside that range may be further off.", "The remaining notes are on the crystal's structure and ground state.", "r²SCAN can make the volume of a compound of divalent Eu 5% too small.", "r²SCAN puts europium's filled 4f states too high, so the real gap may be much wider than r²SCAN's.", "r²SCAN can choose the wrong magnetic order, or give one to a crystal that really has none."], "structure": {"cell": {"a": 6.234, "b": 5.87, "c": 5.148, "beta": 125.49}, "sites": [["Eu", "2a", 0, 0, 0], ["B", "4i", 0.355, 0, 0.8063], ["H", "4i", 0.3907, 0, 0.5963], ["H", "8j", 0.2086, 0.1637, 0.7472]], "relaxed_in": "r²SCAN", "starting_structure": "a calculated one from the Alexandria database"}, "values": {"sites": {"Eu": {"isomer_shift_mm_per_s": -14.5, "quadrupole_coupling_mm_per_s": 9.68, "Vzz_1e21_V_per_m2": 7.7, "asymmetry": 0.11, "Vzz_axis": "towards a neighbouring H"}}}, "ground_state": {"method": "r²SCAN", "program": "dft", "energy_above_hull_meV_per_atom": 14, "magnetic_order": "ferromagnetic"}, "notes_on_the_results": {"notes": ["No hyperfine field is given, since in our tests at Eu and Gd its contact part was 3 to 8 times the whole measured field."]}, "run_times": {"this_property": ["r²SCAN single point with electric field gradients (9 atoms, 576 k-points, spin-polarised): 14 s on 16 vCPUs (Intel Xeon)."]}}